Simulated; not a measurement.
{"formula": "Cd3Se2S", "space_group": "Cc", "property": "point defect", "of": {"defect": "In on Cd's site", "site": ["Cd", "4a", 0.0025, 0.2439, 0.5121]}, "method": {"name": "HSE06 supercell at one k-point, with the atoms held where r²SCAN+rVV10 left them after a search in PBEsol, and corrected for its size", "program": "VASP 6.6.1, with our DFT code for the band gap and the permittivities, and pydefect 0.10.1 for the correction", "known_error": "Twenty donors' levels were 0.13 eV from measured ones on average, but the eight deeper than 0.1 eV were 0.3 off and the worst 1.2."}, "notes": ["Only the nearest neighbours are listed, so longer bonds may be left out.", "A shallow level's depth isn't the hybrid's own, since the model takes its mass and permittivity from the study in r²SCAN.", "The remaining notes are on the crystal's structure and ground state.", "The gap in r²SCAN+rVV10 is typically 20 to 30% too narrow, by our tests."], "structure": {"cell": {"a": 7.366, "b": 12.766, "c": 7.362, "beta": 109.42}, "sites": [["Cd", "4a", 0, 0.0779, 0], ["Cd", "4a", 0.0025, 0.2439, 0.5121], ["Cd", "4a", 0.0154, 0.4163, 0.0131], ["Se", "4a", 0.3802, 0.084, 0.1332], ["Se", "4a", 0.3814, 0.2524, 0.6327], ["S", "4a", 0.3809, 0.4185, 0.1338]], "relaxed_in": "r²SCAN+rVV10", "starting_structure": "a calculated one from the Alexandria database"}, "values": {"host_band_gap_eV": 1.69, "stable_charges": [1, 0], "transition_levels": [{"charges": "+1/0", "above_valence_band_eV": 1.67, "below_conduction_band_eV": 0.02, "kind": "shallow donor"}]}, "ground_state": {"method": "r²SCAN+rVV10", "program": "our DFT code", "energy_above_hull_meV_per_atom": 3, "magnetic_order": "none"}, "notes_on_the_results": {"notes": ["Charges from +1 to −1 were calculated, in a supercell of 48 atoms whose images lie 11.2 Å apart. There, at one mean-value k-point, away from Γ, VASP relaxed eleven defect structures with PBEsol, and then, with r²SCAN+rVV10, the best at each charge that the defect held. A relaxation stops, often at its first step in the second functional, once it is predicted to gain under 4 meV more in the first or 8 meV in the second, and that gain is counted. One that runs out of steps may have up to 50 meV left. The size correction (after Kumagai and Oba) uses a static permittivity of 9.6. Of three sites it is on the one that is lowest at a charge of +1, by 0.01 and 0.04 eV in PBEsol. Its other charges were started only there, and on another site its levels may differ.", "VASP then ran HSE06 on two of the defect's structures and on the perfect cell, with the atoms held. Those are the states that were stable in r²SCAN or might become so, and the hybrid hasn't tested any other charge. The valence-band top is the perfect cell's highest level, moved by r²SCAN's step from its k-point to the true top, and the gap of 1.7 eV is HSE06's by our DFT code.", "As the Fermi level rises through the gap, the defect's charge goes from +1 to 0. (+1/0) is shallow: no deeper state of its electron was found, and a hydrogen-like model with a calculated band mass of 0.13 free-electron masses binds it by roughly 0.019 eV. No negative state was found to be stable in the gap.", "Counting from the valence-band top, the study from r²SCAN+rVV10's energies, in the same gap, has (+1/0) shallow, about 0.019 eV from the conduction-band bottom by a hydrogen-like model.", "At a charge of +1, it has 1 S at 2.49 Å and 3 Se at 2.58 Å, where Cd had 1 S at 2.54 Å and 3 Se at 2.64 Å.", "At a charge of −1 the extra electrons spread widely from each of the search's usual starting structures that settled in PBEsol, whose conduction band lies too low. So four distorted starting structures were relaxed again at a k-point where that band lies 0.69 eV higher. The lowest structure that kept those electrons localised was relaxed in r²SCAN+rVV10 at the usual k-point, and kept them there too."]}, "run_times": {"this_property": ["Our DFT code, r²SCAN single point, 2 runs (12 atoms): 14 s (3×3×3 k-mesh) and 37 s (5×5×5 k-mesh) on 4 vCPUs (AMD EPYC).", "Our DFT code, r²SCAN single point with band energies (12 atoms, 3×3×3 k-mesh, bands at 78 k-points): 16 s on 16 vCPUs (AMD EPYC).", "Our DFT code, r²SCAN single point with band energies, 2 runs (12 atoms): 17 s (4×4×4 k-mesh, bands at 4 k-points) and 18 s (3×3×3 k-mesh, bands at 11 k-points) on 4 vCPUs (AMD EPYC).", "Our DFT code, HSE06 single point with band energies (12 atoms, 60 k-points, bands at 1 k-point): 3.4 min on 16 vCPUs (AMD EPYC).", "Our DFT code, r²SCAN DFPT Γ-point phonons, permittivity and Born charges with their ground state (12 atoms, 80 k-points, 6×6×6 k-mesh for the density and further k-points of its own for the field's response): 5.8 min on 16 vCPUs (AMD EPYC).", "pydefect, finite-size charge corrections, 12 runs: 1 to 3 s each on 4 vCPUs, summing to 24 s.", "Its runs, timed or not, include those on the perfect crystal, and the semilocal search for the defect's structures."]}}